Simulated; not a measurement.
{"formula": "ZnSe", "space_group": "F-43m", "property": "relaxed structure and ground state", "method": {"name": "revPBE", "program": "dft", "in_general": "The crystal is relaxed with density functional theory in a plane-wave PAW code, using revPBE, a GGA functional, with spin. DFT starts from a learned potential's guess (PET-MAD or PET-OMat) where that lies near the starting structure, and from the starting structure too where the guess goes far. A few collinear magnetic orders are tried wherever a moment survives, and the relaxation keeps the starting symmetry unless such an order lowers it. All this is at 0 K, for perfectly ordered crystals, without zero-point energy, spin–orbit coupling, a Hubbard U or long-range dispersion forces."}, "values": {"volume_Å3_per_atom": 24.23, "density_g_per_cm3": 4.95, "formation_energy_eV_per_atom": -0.694, "band_gap_eV": 1.17, "least_direct_gap_eV": 1.17, "magnetic_order": "none"}, "structure": {"cell": {"a": 5.787}, "sites": [["Zn", "4a", 0, 0, 0], ["Se", "4c", 0.25, 0.25, 0.25]], "relaxed_in": "revPBE", "starting_structure": "a measured one from the Crystallography Open Database", "before_relaxation": {"space_group": "F-43m", "cell": {"a": 5.668}, "sites": [["Zn", "4a", 0, 0, 0], ["Se", "4c", 0.25, 0.25, 0.25]]}}, "measured": ["Measured at an unlisted temperature: a = 5.668 Å (Wyckoff, Crystal Structures, volume 1, 1963; COD 9008857). The relaxed volume is 6.4% larger."], "notes_on_the_results": {"notes": ["Relaxed ZnSe: space group F-43m, 2 atoms in the primitive cell, 24.23 Å³ per atom, 4.95 g/cm³", "Neighbours: Zn has 4 Se at 2.51 Å [ZnSe₄ tetrahedron]. Se has 4 Zn at 2.51 Å.", "Formation energy: −0.694 eV per atom, from hcp Zn (space group P6_3/mmc) and trigonal Se (space group P3_121).", "Magnetism: no moments survive from a start with parallel spins.", "Band gap (revPBE): 1.17 eV, direct, at Γ."]}, "run_times": {"this_calculation": ["revPBE single point, 2 runs (2 atoms): 1 s (6×6×6 k-mesh, spin-polarised) and 1 s (9×9×9 k-mesh) on 4 vCPUs (Intel Xeon).", "revPBE relaxation (2 atoms, 6×6×6 k-mesh, 5 steps): 6 s on 4 vCPUs (Intel Xeon).", "revPBE single point with band energies, 2 runs (2 atoms, 6×6×6 k-mesh): 1 s (bands at 45 k-points) and 1 s (bands at 2 k-points) on 4 vCPUs (Intel Xeon).", "Together these used 40 vCPU-seconds."]}}